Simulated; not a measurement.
{"formula": "LaSc2Ge4", "space_group": "Immm", "property": "plasma frequency and Fermi velocity", "method": {"name": "r²SCAN", "program": "The DFT code and BoltzTraP2 26.3.1", "known_error": "In our tests on 28 metals, its plasma frequencies missed the measured ones by 13% in the median and were mostly too high, most of all in the magnets Fe and FeSn, at 1.7 and 2.6 times the measured."}, "notes": ["BoltzTraP2 interpolated the bands from 1800 irreducible k-points. The sums over the Fermi surface are at 300 K, without spin–orbit coupling. The plasma frequency is Drude's, unscreened. All electrons are taken to have one mean free path λ, which isn't calculated. Correlations that make electrons heavier are left out."], "values": {"plasma_frequency_eV": 2.17, "rms_fermi_velocity_1e5_m_per_s": 3.19, "resistivity_times_mean_free_path_1e-16_ohm_m2": 35.8, "lowest_plasma_frequency_eV": 1.79, "highest_plasma_frequency_eV": 2.65, "resistivity_times_mean_free_path_along_best_axis_1e-16_ohm_m2": 23.8, "resistivity_times_mean_free_path_along_worst_axis_1e-16_ohm_m2": 52.0}, "structure": {"cell": {"a": 3.811, "b": 4.163, "c": 19.043}, "sites": [["La", "2a", 0, 0, 0], ["Sc", "4j", 0.5, 0, 0.185], ["Ge", "4i", 0, 0, 0.4183], ["Ge", "4j", 0.5, 0, 0.3305]], "relaxed_in": "r²SCAN", "starting_structure": "a calculated one from the Alexandria database"}, "ground_state": {"method": "r²SCAN", "program": "dft", "energy_above_hull_meV_per_atom": 50, "magnetic_order": "none"}, "notes_on_the_results": {"notes": ["The plasma frequency is 2.65 eV along a, 1.97 along c and 1.79 along b, with a root mean square of 2.17. On their own k-mesh, these sums have 0.38 states per eV and atom at the Fermi level.", "The resistivity times λ is 23.8 × 10⁻¹⁶ Ω m² along a, 44.2 along c and 52.0 along b, with a harmonic mean of 35.8."]}, "run_times": {"this_property": ["r²SCAN single point with band energies (7 atoms, 320 k-points, bands at 93 k-points): 17 s on 4 vCPUs (Intel Xeon).", "r²SCAN single point with band energies, 6 runs (7 atoms, 320 k-points): from 9 s (bands at 282 k-points) to 24 s (bands at 1,800 k-points) on 16 vCPUs (AMD EPYC), summing to 94 s.", "BoltzTraP2, band interpolation and Boltzmann transport, 4 runs (7 atoms): from 3 s (5 bands, 93 irreducible k-points) to 16 s (6 bands, 1,800 irreducible k-points) on 4 vCPUs (Intel Xeon), summing to 26 s.", "Together these used 28 vCPU-minutes."]}}